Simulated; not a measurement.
{"formula": "La3Al3Si2", "space_group": "Cmcm", "property": "plasma frequency and Fermi velocity", "method": {"name": "r²SCAN", "program": "The DFT code and BoltzTraP2 26.3.1", "known_error": "In our tests on 28 metals, its plasma frequencies missed the measured ones by 13% in the median and were mostly too high, most of all in the magnets Fe and FeSn, at 1.7 and 2.6 times the measured."}, "notes": ["BoltzTraP2 interpolated the bands from 700 irreducible k-points. The sums over the Fermi surface are at 300 K, without spin–orbit coupling. The plasma frequency is Drude's, unscreened. All electrons are taken to have one mean free path λ, which isn't calculated. Correlations that make electrons heavier are left out."], "structure": {"cell": {"a": 4.177, "b": 11.755, "c": 16.318}, "sites": [["La", "4c", 0, 0.0509, 0.25], ["La", "8f", 0, 0.3472, 0.0894], ["Al", "4c", 0, 0.7747, 0.25], ["Al", "8f", 0, 0.0672, 0.0593], ["Si", "8f", 0, 0.3584, 0.6207]], "relaxed_in": "r²SCAN", "starting_structure": "a calculated one from the Alexandria database"}, "values": {"plasma_frequency_eV": 2.51, "rms_fermi_velocity_1e5_m_per_s": 3.08, "resistivity_times_mean_free_path_1e-16_ohm_m2": 26.7, "lowest_plasma_frequency_eV": 2.4, "highest_plasma_frequency_eV": 2.59, "resistivity_times_mean_free_path_along_best_axis_1e-16_ohm_m2": 25.1, "resistivity_times_mean_free_path_along_worst_axis_1e-16_ohm_m2": 29.3}, "ground_state": {"method": "r²SCAN", "program": "dft", "energy_above_hull_meV_per_atom": 60, "magnetic_order": "none"}, "notes_on_the_results": {"notes": ["The plasma frequency is 2.59 eV along a, 2.54 along c and 2.40 along b, with a root mean square of 2.51. On their own k-mesh, these sums have 0.64 states per eV and atom at the Fermi level.", "The resistivity times λ is 25.1 × 10⁻¹⁶ Ω m² along c, 26.0 along a and 29.3 along b, with a harmonic mean of 26.7."]}, "run_times": {"this_property": ["r²SCAN single point with band energies, 7 runs (16 atoms, 120 k-points): from 14 s (bands at 50 k-points) to 44 s (bands at 700 k-points) on 16 vCPUs (AMD EPYC), summing to 3.3 min.", "BoltzTraP2, band interpolation and Boltzmann transport, 4 runs (16 atoms, 9 bands): from 4 s (50 irreducible k-points) to 7 s (700 irreducible k-points) on 4 vCPUs (Intel Xeon), summing to 20 s.", "Together these used 54 vCPU-minutes."]}}